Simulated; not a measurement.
{"material": "amorphous Mo₇₀N₃₀", "nominal_atomic_percent": {"Mo": 70, "N": 30}, "how_its_cells_were_made": "The learned potential PET-MAD-S 1.6 cooled 6 melts of about 100 atoms (starting temperature 3000 to 3300 K) at 66 to 220 K/ps, with its pressure corrected to DFT's, to 45% of their starting temperature, and then to 300 K in a few ps. VASP, in r²SCAN at one k-point, without spin, then relaxed each glass's atoms and volume at 0 K. Springs keep nitrogen atoms from pairing while a cell is hot, so a real melt might lose that nitrogen as gas. So fast a quench leaves more disorder than a real glass has, and the composition may really crystallise or unmix.", "cell": "Number 6 of 6. One cell's values scatter about the glass's.", "atoms_in_the_cell": {"Mo": 70, "N": 30}, "structure": {"method": "A learned potential's quench, relaxed in r²SCAN by VASP.", "cubic_cell_side_angstrom": 10.955, "positions_angstrom": {"Mo": [[2.33, 7.16, 6.39], [8.22, 8.56, 2.7], [6.0, 9.2, 9.85], [1.42, 2.92, 2.65], [4.44, 7.17, 0.89], [9.07, 8.98, 9.31], [9.63, 5.97, 9.49], [5.52, 4.41, 10.81], [1.66, 6.24, 10.51], [5.49, 1.41, 3.63], [3.51, 6.59, 3.6], [3.63, 3.81, 3.97], [8.05, 5.72, 2.55], [10.11, 2.12, 1.91], [6.77, 9.91, 4.75], [10.11, 7.08, 3.75], [8.92, 3.23, 8.12], [0.3, 2.24, 7.86], [7.24, 7.26, 0.1], [1.23, 7.25, 2.05], [9.2, 0.22, 7.53], [4.31, 1.92, 5.8], [4.18, 10.94, 0.1], [8.11, 10.05, 0.58], [2.62, 0.99, 3.59], [7.12, 5.61, 8.02], [7.26, 1.09, 9.3], [3.55, 4.43, 6.92], [10.71, 10.02, 2.35], [5.86, 7.41, 3.05], [3.03, 9.39, 2.16], [1.43, 3.1, 5.59], [7.63, 6.9, 5.06], [1.24, 5.47, 4.13], [1.49, 1.55, 0.04], [5.61, 4.3, 2.39], [4.09, 6.28, 8.77], [9.47, 5.55, 6.38], [5.75, 9.9, 2.04], [3.23, 1.46, 8.33], [7.12, 8.39, 7.45], [1.23, 8.55, 4.38], [1.15, 5.08, 8.15], [0.78, 9.13, 0.01], [9.59, 9.88, 4.75], [10.7, 5.09, 1.53], [0.58, 10.63, 8.54], [8.27, 3.49, 0.17], [7.65, 3.05, 3.39], [5.75, 3.01, 8.2], [3.31, 8.76, 9.99], [3.94, 2.39, 1.39], [10.03, 4.15, 4.16], [9.82, 7.5, 0.79], [2.74, 4.83, 1.53], [5.14, 6.88, 5.96], [9.68, 1.28, 10.2], [8.13, 0.47, 2.96], [9.9, 8.15, 6.63], [4.2, 9.01, 4.9], [7.12, 1.85, 6.1], [6.53, 1.69, 1.05], [9.82, 1.72, 5.27], [3.07, 3.73, 9.81], [0.93, 7.89, 8.56], [6.14, 4.35, 5.32], [0.96, 0.05, 5.98], [2.84, 9.88, 7.63], [5.52, 10.89, 7.28], [0.23, 3.66, 10.4]], "N": [[2.44, 8.06, 0.67], [10.23, 3.48, 6.27], [3.01, 7.95, 8.17], [9.48, 0.33, 1.22], [4.13, 0.33, 2.3], [1.52, 10.27, 3.36], [1.74, 5.2, 6.11], [4.26, 5.28, 5.14], [2.43, 1.28, 5.61], [9.12, 3.89, 2.12], [6.27, 10.86, 0.04], [4.31, 10.47, 8.92], [6.41, 2.78, 10.2], [7.14, 3.74, 6.97], [8.07, 4.89, 4.58], [3.67, 5.55, 10.62], [7.42, 10.2, 8.36], [5.63, 7.15, 7.89], [0.37, 0.07, 10.51], [10.11, 0.72, 3.55], [2.42, 9.39, 5.76], [8.15, 8.73, 5.74], [6.23, 5.99, 1.35], [2.16, 3.2, 7.87], [7.91, 7.26, 9.15], [8.14, 4.62, 9.48], [3.42, 1.76, 10.39], [5.02, 10.87, 5.29], [8.36, 0.3, 5.7], [10.63, 6.49, 7.77]]}}, "density": {"method": "The volume that VASP's r²SCAN gave after the learned potential's quench.", "known_error": "Against 31 measured amorphous metals it was 3% high on average, and its root-mean-square error in a change was 9%.", "g_per_cm3": 9.01}, "resistivity": {"method": "Calculated by the Kubo–Greenwood formula, in r²SCAN without spin, by our plane-wave PAW DFT code, at 500 eV on a shifted 3×3×3 mesh. The formula's delta function is broadened to a half-width of 0.1 eV at 1/e of its height. The conductivity is averaged over the axes. The structure is VASP's relaxed one, with no thermal motion, so the temperature enters only by the Fermi function. Spin–orbit coupling, localisation beyond the cell, and a real sample's impurities, voids and surfaces are left out.", "known_error": "It narrowly missed our bar on 93 measured amorphous metals with under 40% of Mn, Fe and Co. It was about 10% low on average, and the root-mean-square error of the logarithm was 26% (32% among films), against 53% for one constant. By a split made afterwards, the 71 that are based on transition metals give 21% against 28%, with 83% of clearly different pairs in the right order, where our bar is 85%. All ten that measure over 300 µΩ cm came out at 0.4 to 0.7 of that. Only one of the 93 held nitrogen, and none was a boride or phosphide of an early transition metal.", "cautions": ["Some of these results are doubtful; see the notes after them."], "at_300_k_microohm_cm": 174.0, "at_other_broadenings_microohm_cm": {"0.05 eV": 183.0, "0.2 eV": 167.0, "0.4 eV": 156.0}, "notes_on_the_results": {"cautions": ["In this cell, the program found no broadening at which the conductivity is level at 300 K.", "Among the checked alloys that were calculated at 100 to 200 µΩ cm, one constant did as well as this method (22%), so a small difference from another such alloy may not be real."]}}, "density_of_states": {"method": "Our sums over the same levels, in r²SCAN without spin, by our plane-wave PAW DFT code, each broadened by exp(−x²/s²) with s = 0.15 eV, and counting both spins.", "known_error": "It wasn't checked against measurements. A measured Sommerfeld coefficient is larger than the bare one, by the electrons' coupling to vibrations and spins.", "at_the_fermi_level_per_ev_and_atom": 0.53}, "run_times": ["r²SCAN ground state and Kubo–Greenwood sums in our DFT code (100 atoms): 179 s on 16 vCPUs (AMD EPYC)."]}